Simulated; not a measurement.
{"formula": "SnTaO3", "space_group": "C2", "property": "phonon spectrum", "method": {"name": "harmonic phonons by finite displacements in r²SCAN", "program": "The DFT code for the forces and phonopy 4.13 for the interpolation, with our own scripts for the force constants and sums", "known_error": "In our tests on crystals that r²SCAN makes metals without moments, the entropy at 298 K was typically 2% from the measured one and at worst 13% too low (13 crystals), the highest optical frequency at Γ, without any longitudinal shift, typically 4% and at worst 14% (14), and the zone's boundary wasn't tested."}, "notes": ["The force constants are from frozen waves at 6 distinct wavevectors, on a superlattice that is at least 10 Å across. The softest waves were calculated again with more k-points. One further wave was calculated apart, and the interpolation doesn't use it.", "The electrons are smeared by 0.15 eV, which weakens any anomaly that comes from the Fermi surface.", "The sums over the modes are given whether or not the crystal survives to each temperature, and leave out anharmonicity, thermal expansion and the electrons' part.", "The k-points can move a metal's low modes far: in our tests a denser mesh raised one by half in one metal, and made a large imaginary one real in another.", "An instability that the Fermi surface causes between the calculated wavevectors could be missed, as could a weak one to a uniform strain.", "The Debye temperature is that of a Debye spectrum with the same mean frequency, and can lie far from the usual one, which rests on the sound waves.", "Wavevectors q are in the reciprocal axes of the conventional cell. After ≡ comes the shortest equivalent one.", "The values leave out spin–orbit coupling."], "caution": "Some of these results are doubtful; see the notes after them.", "structure": {"cell": {"a": 5.303, "b": 9.185, "c": 7.049, "beta": 103.35}, "sites": [["Sn", "2a", 0, 0, 0], ["Sn", "2a", 0, 0.3326, 0], ["Ta", "2b", 0, 0.1632, 0.5], ["Ta", "2b", 0, 0.5016, 0.5], ["O", "4c", 0.0486, 0.3298, 0.3336], ["O", "4c", 0.1436, 0.0267, 0.3299], ["O", "4c", 0.1517, 0.6284, 0.3395]], "relaxed_in": "r²SCAN", "starting_structure": "a calculated one from the Alexandria database"}, "values": {"has_imaginary_modes": false, "highest_frequency_cm-1": 802, "optical_frequencies_at_gamma_cm-1": [37, 55, 69, 87, 104, 148, 154, 189, 210, 214, 223, 238, 251, 311, 315, 399, 459, 470, 515, 529, 534, 557, 558, 635, 654, 726, 794], "frequencies_at_zone_boundary_cm-1": {"q = (0, 0, 1/2)": [29, 30, 40, 43, 67, 85, 110, 138, 155, 160, 189, 204, 215, 231, 244, 248, 312, 317, 439, 455, 506, 511, 539, 555, 558, 617, 643, 659, 723, 793], "q = (1/2, 1/2, 0)": [36, 47, 60, 80, 107, 110, 117, 123, 147, 150, 186, 201, 222, 223, 228, 243, 304, 360, 417, 440, 488, 514, 529, 557, 564, 630, 641, 663, 757, 770], "q = (1, 0, 0) ≡ (0, 1, 0)": [38, 45, 57, 64, 102, 114, 117, 123, 139, 152, 187, 196, 218, 226, 240, 245, 295, 361, 410, 434, 485, 515, 547, 547, 569, 616, 644, 655, 736, 789], "q = (1, 0, 1/2) ≡ (0, 1, 1/2)": [44, 45, 80, 90, 96, 108, 119, 129, 145, 149, 192, 197, 219, 226, 240, 245, 306, 359, 432, 476, 482, 512, 541, 557, 584, 591, 627, 662, 733, 788], "q = (1/2, 1/2, 1/2)": [46, 52, 71, 82, 99, 107, 111, 123, 151, 154, 188, 199, 222, 228, 230, 248, 306, 362, 441, 468, 490, 509, 524, 559, 579, 602, 649, 654, 756, 769]}, "dispersion_cm-1": {"(ζ, 0, 0)": {"ζ = 0": [0, 0, 0, 37, 55, 69, 87, 104, 148, 154, 189, 210, 214, 223, 238, 251, 311, 315, 399, 459, 470, 515, 529, 534, 557, 558, 635, 654, 726, 794], "ζ = 1/2*": [52, 59, 74, 83, 98, 108, 110, 130, 144, 150, 187, 194, 210, 225, 241, 264, 288, 364, 418, 454, 481, 507, 537, 547, 560, 629, 641, 663, 745, 783], "ζ = 1": [38, 45, 57, 64, 102, 114, 117, 123, 139, 152, 187, 196, 218, 226, 240, 245, 295, 361, 410, 434, 485, 515, 547, 547, 569, 616, 644, 655, 736, 789]}, "(0, ζ, 0)": {"ζ = 0": [0, 0, 0, 37, 55, 69, 87, 104, 148, 154, 189, 210, 214, 223, 238, 251, 311, 315, 399, 459, 470, 515, 529, 534, 557, 558, 635, 654, 726, 794], "ζ = 1/2*": [8, 22, 45, 71, 73, 94, 97, 107, 147, 147, 189, 208, 220, 231, 234, 246, 302, 346, 399, 454, 498, 504, 544, 545, 565, 570, 633, 655, 719, 802], "ζ = 1": [38, 45, 57, 64, 102, 114, 117, 123, 139, 152, 187, 196, 218, 226, 240, 245, 295, 361, 410, 434, 485, 515, 547, 547, 569, 616, 644, 655, 736, 789]}, "(0, 0, ζ)": {"ζ = 0": [0, 0, 0, 37, 55, 69, 87, 104, 148, 154, 189, 210, 214, 223, 238, 251, 311, 315, 399, 459, 470, 515, 529, 534, 557, 558, 635, 654, 726, 794], "ζ = 1/4*": [14, 23, 39, 48, 68, 79, 89, 133, 153, 155, 189, 207, 214, 226, 243, 249, 311, 316, 424, 457, 488, 517, 531, 553, 557, 577, 628, 656, 732, 793], "ζ = 1/2": [29, 30, 40, 43, 67, 85, 110, 138, 155, 160, 189, 204, 215, 231, 244, 248, 312, 317, 439, 455, 506, 511, 539, 555, 558, 617, 643, 659, 723, 793]}}, "density_of_states": {"bin_width_cm-1": 50, "percent_of_modes": [5, 13, 12, 8, 14, 3, 3, 2, 4, 7, 8, 6, 6, 3, 3, 3, 1]}, "mean_frequency_cm-1": 330, "mean_frequency_by_element_cm-1": {"Sn": 106, "Ta": 174, "O": 456}, "debye_temperature_of_the_mean_frequency_K": 632, "widest_gap_cm-1": 50, "branch_groups": [{"branches": 18, "range_cm-1": [0, 368], "kinetic_energy_percent": {"O": 36, "Sn": 33, "Ta": 31}}, {"branches": 10, "range_cm-1": [398, 665], "kinetic_energy_percent": {"O": 95}}, {"branches": 2, "range_cm-1": [715, 802], "kinetic_energy_percent": {"O": 99}}], "zero_point_energy_meV_per_atom": 61.3, "vibrational_free_energy_meV_per_atom": {"50 K": 61, "100 K": 58, "200 K": 44, "298 K": 23, "600 K": -79, "1000 K": -270}, "vibrational_entropy_J_per_K_mol_atoms": {"50 K": 3.2, "100 K": 8.4, "200 K": 17.3, "298 K": 24.4, "600 K": 39.5, "1000 K": 51.7}, "isochoric_heat_capacity_J_per_K_mol_atoms": {"50 K": 5.1, "100 K": 9.9, "200 K": 16.0, "298 K": 19.5, "600 K": 23.2, "1000 K": 24.3}, "isochoric_specific_heat_at_298_K_J_per_g_K": 0.28, "mean_on_site_force_constant_N_per_m": {"Sn": 97, "Ta": 518, "O": 231}, "rms_displacement_along_one_axis_at_298_K_Å": null, "rms_displacement_along_one_axis_at_0_K_Å": null, "rms_displacement_by_axis_at_298_K_Å": null}, "ground_state": {"method": "r²SCAN", "program": "dft", "energy_above_hull_meV_per_atom": 108, "magnetic_order": "none"}, "notes_on_the_results": {"notes": ["No mode is imaginary at the wavevectors that were calculated. Between them the interpolation dips to 21i cm⁻¹ in a few modes, which is probably its own error. Calculated directly at q = (1/4, 0, −1/8), where it gave 21i, the lowest mode is 30 cm⁻¹. At its other dips, calculated directly, the lowest mode is 21 cm⁻¹ at q = (0, 1/3, 0).", "The zone's boundary is listed only where a wave doubles the cell. The softest mode there has 74% of its kinetic energy on Ta and 17% on O, and moves the atoms mostly along a.", "The displacements are unsettled and may be far off, and the sums at 50 to 200 K are less sure than the rest, since they rest on the longest waves, which the interpolation makes too soft.", "It's calculated as a metal, without LO–TO splitting, so if the real crystal has a gap, the top of each band of modes may be too low.", "The dispersion's lines are in the reciprocal axes of the conventional cell, and run from Γ up to the wave that doubles the primitive cell. A point with * is interpolated, which is least sure for the lowest branches, and can make a real mode imaginary. Here the interpolation may well make the lowest modes too soft.", "The remaining notes are on the crystal's structure and ground state.", "The ground state's bands, in r²SCAN, touch or overlap only slightly, and that functional can close a real gap."]}, "run_times": {"this_property": ["r²SCAN single point, 194 runs: from 11 s (10 atoms, 720 k-points) to 7.0 min (80 atoms, 72 k-points) on 16 vCPUs, summing to 4.1 h.", "phonopy, phonon spectrum and thermal properties from given force constants (10 atoms): 2 s on 4 vCPUs (AMD EPYC).", "phonopy, phonon density of states from given force constants (10 atoms): 2 s on 4 vCPUs (AMD EPYC).", "phonopy, phonon dispersion from given force constants (10 atoms): 2 s on 4 vCPUs (AMD EPYC).", "Together these used 66 vCPU-hours."]}}